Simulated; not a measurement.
{"formula": "BaRu2O6", "space_group": "Pbam", "property": "infrared spectrum", "method": {"name": "r²SCAN, from the harmonic vibrations at Γ and the Born charges, with those charges from Berry phases, and with the electronic permittivity in HSE06", "program": "dft", "known_error": "In our tests of r²SCAN on 200 measured infrared and Raman lines of 41 crystals, half of the frequencies were within 1.6% and nine in ten within 7%, soft ones worst, but no intensity was compared with a measurement; none of those tests was on a magnet."}, "notes": ["In our tests HSE06's electronic permittivity was 5% below the measured one in MnO, and 7 to 25% below PBEsol+U's in four oxides.", "By symmetry, the optical modes are 8Ag + 8B1g + 4B2g + 4B3g, seen in Raman spectra alone; 4B1u + 9B2u + 9B3u, seen in infrared spectra alone; and 5Au, seen in neither.", "Only a few kinds of bond are examined in naming a mode's motion, so it may also stretch others.", "The lines are at their harmonic, transverse frequencies. Stability away from Γ wasn't calculated. Intensities are areas, averaged over directions and for a mole of the formula as it's written. A relative one has the largest as 100, and is null where symmetry forbids the line. Brackets give the direction of the field that is absorbed. Only the main shares of the kinetic energy are given.", "The remaining notes are on the crystal's structure and ground state.", "r²SCAN can choose the wrong magnetic order, or give one to a crystal that really has none."], "caution": "The crystal's structure or ground state is in some doubt; see the notes after the results.", "values": {"infrared_active_lines": 22, "strongest_line_cm-1": 538, "its_intensity_km_per_mol": 7099, "total_intensity_km_per_mol": 24253, "highest_polar_longitudinal_frequency_cm-1": 816, "lines": [{"frequency_cm-1": 64, "symmetry": "B3u (∥ a)", "relative_intensity": 0, "raman_active": false, "kinetic_energy": "Ba 97%"}, {"frequency_cm-1": 73, "symmetry": "B2u (∥ b)", "relative_intensity": 0, "raman_active": false, "kinetic_energy": "Ba 71%, Ru 18%"}, {"frequency_cm-1": 78, "symmetry": "Au", "relative_intensity": null, "raman_active": false, "kinetic_energy": "Ba 64%, Ru 28%"}, {"frequency_cm-1": 100, "symmetry": "B2u (∥ b)", "relative_intensity": 0, "raman_active": false, "kinetic_energy": "Ba 86%"}, {"frequency_cm-1": 107, "symmetry": "B2g", "relative_intensity": null, "raman_active": true, "kinetic_energy": "Ru 85%"}, {"frequency_cm-1": 121, "symmetry": "Ag", "relative_intensity": null, "raman_active": true, "kinetic_energy": "Ru 70%, O 30%"}, {"frequency_cm-1": 124, "symmetry": "B1u (∥ c)", "relative_intensity": 0, "raman_active": false, "kinetic_energy": "Ba 67%, Ru 29%"}, {"frequency_cm-1": 132, "symmetry": "B3g", "relative_intensity": null, "raman_active": true, "kinetic_energy": "Ru 98%"}, {"frequency_cm-1": 133, "symmetry": "Au", "relative_intensity": null, "raman_active": false, "kinetic_energy": "Ru 62%, Ba 34%"}, {"frequency_cm-1": 137, "symmetry": "B3u (∥ a)", "relative_intensity": 2, "raman_active": false, "kinetic_energy": "Ba 49%, Ru 30%, O 22%"}, {"frequency_cm-1": 150, "symmetry": "B3u (∥ a)", "relative_intensity": 1, "raman_active": false, "kinetic_energy": "Ru 47%, O 32%, Ba 21%"}, {"frequency_cm-1": 189, "symmetry": "B1g", "relative_intensity": null, "raman_active": true, "kinetic_energy": "O 62%, Ru 38%"}, {"frequency_cm-1": 192, "symmetry": "B2u (∥ b)", "relative_intensity": 2, "raman_active": false, "kinetic_energy": "O 56%, Ru 34%"}, {"frequency_cm-1": 212, "symmetry": "B1g", "relative_intensity": null, "raman_active": true, "kinetic_energy": "Ru 59%, O 41%"}, {"frequency_cm-1": 220, "symmetry": "B2g", "relative_intensity": null, "raman_active": true, "kinetic_energy": "O 87%"}, {"frequency_cm-1": 221, "symmetry": "B1u (∥ c)", "relative_intensity": 77, "raman_active": false, "kinetic_energy": "O 82%, Ru 18%"}, {"frequency_cm-1": 236, "symmetry": "Ag", "relative_intensity": null, "raman_active": true, "kinetic_energy": "O 62%, Ru 38%"}, {"frequency_cm-1": 281, "symmetry": "B2u (∥ b)", "relative_intensity": 0, "raman_active": false, "kinetic_energy": "O 81%, Ru 18%"}, {"frequency_cm-1": 285, "symmetry": "Au", "relative_intensity": null, "raman_active": false, "kinetic_energy": "O 100%"}, {"frequency_cm-1": 289, "symmetry": "B1g", "relative_intensity": null, "raman_active": true, "kinetic_energy": "O 73%, Ru 27%"}, {"frequency_cm-1": 290, "symmetry": "B3g", "relative_intensity": null, "raman_active": true, "kinetic_energy": "O 100%"}, {"frequency_cm-1": 298, "symmetry": "B3u (∥ a)", "relative_intensity": 0, "raman_active": false, "kinetic_energy": "O 92%"}, {"frequency_cm-1": 301, "symmetry": "Ag", "relative_intensity": null, "raman_active": true, "kinetic_energy": "O 75%, Ru 25%"}, {"frequency_cm-1": 310, "symmetry": "B2u (∥ b)", "relative_intensity": 37, "raman_active": false, "kinetic_energy": "O 73%, Ru 27%"}, {"frequency_cm-1": 317, "symmetry": "Ag", "relative_intensity": null, "raman_active": true, "kinetic_energy": "O 91%"}, {"frequency_cm-1": 318, "symmetry": "Au", "relative_intensity": null, "raman_active": false, "kinetic_energy": "O 89%"}, {"frequency_cm-1": 337, "symmetry": "B1u (∥ c)", "relative_intensity": 25, "raman_active": false, "kinetic_energy": "O 93%"}, {"frequency_cm-1": 343, "symmetry": "B2g", "relative_intensity": null, "raman_active": true, "kinetic_energy": "O 100%"}, {"frequency_cm-1": 343, "symmetry": "B3g", "relative_intensity": null, "raman_active": true, "kinetic_energy": "O 100%"}, {"frequency_cm-1": 348, "symmetry": "B3u (∥ a)", "relative_intensity": 4, "raman_active": false, "kinetic_energy": "O 85%"}, {"frequency_cm-1": 360, "symmetry": "B3u (∥ a)", "relative_intensity": 0, "raman_active": false, "kinetic_energy": "O 81%, Ru 19%"}, {"frequency_cm-1": 367, "symmetry": "B1g", "relative_intensity": null, "raman_active": true, "kinetic_energy": "O 61%, Ru 39%"}, {"frequency_cm-1": 370, "symmetry": "B2u (∥ b)", "relative_intensity": 0, "raman_active": false, "kinetic_energy": "O 82%, Ru 17%"}, {"frequency_cm-1": 395, "symmetry": "B1g", "relative_intensity": null, "raman_active": true, "kinetic_energy": "O 75%, Ru 25%"}, {"frequency_cm-1": 407, "symmetry": "Ag", "relative_intensity": null, "raman_active": true, "kinetic_energy": "Ru 52%, O 48%"}, {"frequency_cm-1": 464, "symmetry": "B2u (∥ b)", "relative_intensity": 31, "raman_active": false, "kinetic_energy": "O 97%", "motion": "stretches Ru–O"}, {"frequency_cm-1": 475, "symmetry": "B3g", "relative_intensity": null, "raman_active": true, "kinetic_energy": "O 98%", "motion": "stretches Ru–O"}, {"frequency_cm-1": 493, "symmetry": "B3u (∥ a)", "relative_intensity": 16, "raman_active": false, "kinetic_energy": "O 82%, Ru 18%", "motion": "stretches Ru–O"}, {"frequency_cm-1": 497, "symmetry": "B2u (∥ b)", "relative_intensity": 4, "raman_active": false, "kinetic_energy": "O 73%, Ru 27%", "motion": "stretches Ru–O"}, {"frequency_cm-1": 504, "symmetry": "Au", "relative_intensity": null, "raman_active": false, "kinetic_energy": "O 99%", "motion": "stretches Ru–O"}, {"frequency_cm-1": 519, "symmetry": "B2g", "relative_intensity": null, "raman_active": true, "kinetic_energy": "O 99%", "motion": "stretches Ru–O"}, {"frequency_cm-1": 538, "symmetry": "B1u (∥ c)", "relative_intensity": 100, "raman_active": false, "kinetic_energy": "O 99%", "motion": "stretches Ru–O"}, {"frequency_cm-1": 543, "symmetry": "Ag", "relative_intensity": null, "raman_active": true, "kinetic_energy": "O 98%", "motion": "stretches Ru–O"}, {"frequency_cm-1": 553, "symmetry": "B1g", "relative_intensity": null, "raman_active": true, "kinetic_energy": "O 94%", "motion": "stretches Ru–O"}, {"frequency_cm-1": 612, "symmetry": "Ag", "relative_intensity": null, "raman_active": true, "kinetic_energy": "O 99%", "motion": "stretches Ru–O"}, {"frequency_cm-1": 613, "symmetry": "B1g", "relative_intensity": null, "raman_active": true, "kinetic_energy": "O 97%", "motion": "stretches Ru–O"}, {"frequency_cm-1": 615, "symmetry": "B3u (∥ a)", "relative_intensity": 38, "raman_active": false, "kinetic_energy": "O 94%", "motion": "stretches Ru–O"}, {"frequency_cm-1": 630, "symmetry": "Ag", "relative_intensity": null, "raman_active": true, "kinetic_energy": "O 98%", "motion": "stretches Ru–O"}, {"frequency_cm-1": 644, "symmetry": "B3u (∥ a)", "relative_intensity": 2, "raman_active": false, "kinetic_energy": "O 91%", "motion": "stretches Ru–O"}, {"frequency_cm-1": 686, "symmetry": "B1g", "relative_intensity": null, "raman_active": true, "kinetic_energy": "O 97%", "motion": "stretches Ru–O"}, {"frequency_cm-1": 696, "symmetry": "B2u (∥ b)", "relative_intensity": 0, "raman_active": false, "kinetic_energy": "O 100%", "motion": "stretches Ru–O"}]}, "structure": {"cell": {"a": 6.037, "b": 10.097, "c": 3.815}, "sites": [["Ba", "2a", 0, 0, 0], ["Ru", "4h", 0.0758, 0.3549, 0.5], ["O", "4g", 0.0846, 0.3519, 0], ["O", "4h", 0.1177, 0.7973, 0.5], ["O", "4h", 0.1935, 0.5357, 0.5]], "relaxed_in": "r²SCAN", "starting_structure": "a calculated one from the Open Quantum Materials Database"}, "ground_state": {"method": "r²SCAN", "program": "dft", "energy_above_hull_meV_per_atom": 62, "magnetic_order": "antiferromagnetic"}, "notes_on_the_results": {"notes": ["The Born charges, as means over directions and each element's atoms, are 2.99 for Ba, 8.20 for Ru and −3.23 for O. A line's dipole needn't follow from the mean Born charges, since their principal values run from 2.36 to 3.83 for Ba, from 5.80 to 11.59 for Ru and from −9.48 to −1.08 for O.", "The remaining notes are on the crystal's structure and ground state.", "The crystal lies 62 meV per atom above another structure of this formula, one built by analogy with a form of SrRu₂O₆, in space group P-31m.", "Without a U, the gap in r²SCAN of a compound with moments on an open d shell can be several times too narrow.", "The ground state leaves out spin–orbit coupling, which is strong on Ru, and can change or remove the moments, and with them the order and any gap."]}, "run_times": {"this_property": ["r²SCAN finite-difference Γ-point phonons with their ground state (36 atoms, 80 k-points, spin-polarised): 24 min on 16 vCPUs (AMD EPYC).", "r²SCAN single point with Berry-phase polarisation, 19 runs (36 atoms, 120 k-points, spin-polarised): 37 s to 1.9 min each on 16 vCPUs (AMD EPYC), summing to 28 min.", "HSE06 single point (36 atoms, 24 k-points, spin-polarised): 78 s on 16 vCPUs (AMD EPYC).", "HSE06 DFPT permittivity and Born charges with their ground state (36 atoms, 24 k-points, further k-points of its own for the field's response, spin-polarised): 26 min on 32 vCPUs (AMD EPYC).", "Together these used 28 vCPU-hours."]}}